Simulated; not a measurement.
{"formula": "Tl2HgSnTe4", "space_group": "I-42m", "property": "Seebeck coefficient against doping and temperature", "of": {"carriers": "holes"}, "method": {"name": "Boltzmann equation at a constant relaxation time, on r²SCAN's bands with spin–orbit coupling and without rVV10", "program": "The DFT code and BoltzTraP2 26.3.1", "known_error": "In our tests on 18 doped crystals with gaps under 1 eV in r²SCAN, it missed 76 measured coefficients by 24 μV/K in the median, and nine in ten by under 100."}, "notes": ["The undoped values hang on the gap, and the coefficient above all on the assumption that electrons and holes have the same relaxation time.", "Each mass is that of one parabolic band with as many holes and the same conductivity or Seebeck coefficient. Those are of the holes alone, and count the undoped crystal's own among them.", "The values without an axis are for grains of all orientations side by side.", "While one sign of carrier conducts, the coefficient depends on how the relaxation time changes with energy, and not on its length. The second set of values has scattering in proportion to the density of states, which in doped crystals missed measurements by more, nearly always falling short, and sometimes had the wrong sign.", "Doping only moves the Fermi level in the static crystal's bands, which is crude at 10²¹ per cm³. Phonon drag and polarons are left out, and whether the crystal can be so doped or so heated isn't calculated."], "caution": "Some of these results are doubtful; see the notes after them.", "values": {"net_doping_per_cm3": [1e+18, 1e+19, 1e+20, 1e+21], "seebeck_coefficient_microvolt_per_K": {"300 K": [259, 213, 68, 39], "600 K": [-132, 96, 127, 67], "900 K": [-139, -83, 149, 94]}, "seebeck_coefficient_with_scattering_by_density_of_states_microvolt_per_K": {"300 K": [171, 168, 33, -53], "600 K": [-147, 20, 68, -45], "900 K": [-121, -95, 60, -28]}, "seebeck_coefficient_by_axis_microvolt_per_K": {"a": {"300 K": [302, 211, 64, 19], "600 K": [-66, 143, 119, 34], "900 K": [-92, -32, 142, 58]}, "c": {"300 K": [17, 229, 90, 76], "600 K": [-265, -77, 168, 122], "900 K": [-222, -187, 175, 152]}}, "conductivity_over_relaxation_time_1e18_per_ohm_m_s": {"300 K": [0.077, 0.61, 5.2, 25], "600 K": [0.81, 0.84, 4.7, 23], "900 K": [2.6, 2.3, 4.2, 21]}, "conductivity_over_relaxation_time_by_axis_1e18_per_ohm_m_s": {"a": {"300 K": [0.098, 0.82, 6.6, 24], "600 K": [0.82, 0.99, 5.9, 22], "900 K": [2.5, 2.4, 5.0, 19]}, "c": {"300 K": [0.035, 0.2, 2.3, 26], "600 K": [0.81, 0.54, 2.4, 26], "900 K": [2.7, 2.3, 2.7, 24]}}, "undoped_seebeck_coefficient_microvolt_per_K": {"300 K": -218, "600 K": -157, "900 K": -144}, "undoped_seebeck_coefficient_with_scattering_by_density_of_states_microvolt_per_K": {"300 K": -258, "600 K": -161, "900 K": -124}, "undoped_seebeck_coefficient_by_axis_microvolt_per_K": {"a": {"300 K": -125, "600 K": -96, "900 K": -99}, "c": {"300 K": -401, "600 K": -273, "900 K": -224}}, "undoped_conductivity_over_relaxation_time_1e18_per_ohm_m_s": {"300 K": 0.061, "600 K": 0.85, "900 K": 2.6}, "undoped_conductivity_over_relaxation_time_by_axis_1e18_per_ohm_m_s": {"a": {"300 K": 0.061, "600 K": 0.84, "900 K": 2.5}, "c": {"300 K": 0.062, "600 K": 0.89, "900 K": 2.8}}, "undoped_carriers_of_each_sign_per_cm3": {"300 K": 2.6e+17, "600 K": 4.2e+18, "900 K": 1.6e+19}, "fermi_level_below_the_valence_band_top_eV": {"300 K": [-0.06, 0.01, 0.14, 0.43], "600 K": [-0.09, -0.04, 0.11, 0.4], "900 K": [-0.1, -0.08, 0.07, 0.36]}, "conductivity_mass_in_electron_masses": {"300 K": [0.45, 0.46, 0.54, 1.1], "600 K": [0.52, 0.53, 0.6, 1.2], "900 K": [0.64, 0.65, 0.72, 1.3]}, "seebeck_mass_in_electron_masses": {"300 K": [0.51, 0.5, 0.5, 1.3], "600 K": [0.51, 0.51, 0.53, 1.1], "900 K": [0.58, 0.58, 0.62, 1.1]}, "highest_power_factor_over_relaxation_time_1e10_W_per_m_K2_s": {"300 K": 3.7, "600 K": 10, "900 K": 19}, "doping_at_that_power_factor_per_cm3": {"300 K": 1e+21, "600 K": 1e+21, "900 K": 1e+21}, "seebeck_coefficient_at_that_power_factor_microvolt_per_K": {"300 K": 39, "600 K": 67, "900 K": 94}, "with_a_coefficient_of_at_least_100_microvolt_per_K": {"highest_power_factor_over_relaxation_time_1e10_W_per_m_K2_s": {"300 K": 3.2, "600 K": 7.6, "900 K": 18}, "doping_at_that_power_factor_per_cm3": {"300 K": 3e+19, "600 K": 1e+20, "900 K": 7e+20}, "seebeck_coefficient_at_that_power_factor_microvolt_per_K": {"300 K": 146, "600 K": 129, "900 K": 100}}, "gap_of_these_bands_eV": 0.18}, "structure": {"cell": {"a": 8.491, "c": 7.223}, "sites": [["Tl", "4c", 0, 0.5, 0], ["Hg", "2a", 0, 0, 0], ["Sn", "2b", 0, 0, 0.5], ["Te", "8i", 0.1819, 0.1819, 0.2606]], "relaxed_in": "r²SCAN+rVV10", "starting_structure": "a measured one from the Crystallography Open Database"}, "ground_state": {"method": "r²SCAN+rVV10", "program": "dft", "energy_above_hull_meV_per_atom": 0, "magnetic_order": "none"}, "notes_on_the_results": {"notes": ["The undoped crystal's own electrons and holes change the coefficient by 10 μV/K or more up to 10¹⁸ per cm³ at 300 K, up to 10¹⁹ at 600 K and up to 10²⁰ at 900 K, and the second set's often at heavier doping and lower temperature too. Those values, of which some even have their sign reversed, hang on the gap, and on giving electrons and holes the same relaxation time. r²SCAN usually makes a gap too narrow. HSE06 gives these bands a gap of 0.38 eV.", "The bands have a gap of 0.18 eV, against a gap of 0.24 eV without spin–orbit coupling.", "Within 0.3 eV of their top, the valence bands have maxima at the zone-boundary point k = (1, 0, 0) (one valley). Here k is in the reciprocal axes of the conventional cell. Valleys with a barrier of under 15 meV between them count as one. Where two bands cross, the interpolation can make the crossing look like a valley.", "The sums count the calculated bands' states within 1.2 eV of the band edges, with BoltzTraP2's limit on the Fermi function's argument (fd._FD_XMAX) set to 60. For the second set, our script finds the mean squared velocity at each energy in bins of 0.005 meV, on up to eight randomly shifted k-meshes.", "BoltzTraP2 interpolated the bands from 219 k-points that symmetry leaves distinct, and misses further points near the edges by about 1 meV. As a check, the sums were repeated with those further points in the interpolation, and on a coarser mesh of the interpolated bands, each time with other random shifts. That changes the given tables of Seebeck coefficients and conductivities by 2% or less, with a coefficient's size taken as at least 86 μV/K and at most 500.", "The highest power factor is sought among the dopings of 10¹⁷ to 10²¹ per cm³ that give the coefficient the carriers' own sign, and leave the Fermi level within 0.5 eV of the gap. At 300, 600 and 900 K it is still rising at one of those limits. At 300, 600 and 900 K its coefficient is under 100 μV/K in size, so the carriers' own conduction of heat would leave a poor thermoelectric.", "The remaining notes are on the crystal's structure and ground state.", "In r²SCAN+rVV10, a gap as narrow as this crystal's is often half the real one, or less."]}, "run_times": {"this_property": ["r²SCAN single point, 2 runs (8 atoms): 8 s (32 k-points) and 19 s (144 k-points) on 4 vCPUs (AMD EPYC).", "r²SCAN single point with band energies, 4 runs (8 atoms, 5×5×5 k-mesh): from 15 s (bands at 10 k-points) to 35 s (bands at 60 k-points) on 4 vCPUs (AMD EPYC), summing to 85 s.", "r²SCAN+SOC single point with band energies, 4 runs (8 atoms, 4×4×4 k-mesh): from 13 s (bands at 23 k-points) to 27 s (bands at 99 k-points) on 16 vCPUs (AMD EPYC), summing to 85 s.", "BoltzTraP2, band interpolation and Boltzmann transport, 3 runs (8 atoms, 12 bands): from 29 s (255 irreducible k-points) to 55 s (219 irreducible k-points) on 4 vCPUs (Intel Xeon), summing to 2.0 min.", "BoltzTraP2, band interpolation and search for valleys (8 atoms, 12 bands, 219 irreducible k-points): 9 s on 4 vCPUs (AMD EPYC).", "Together these used 39 vCPU-minutes."]}}